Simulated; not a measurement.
{"formula": "CrFe6Al3", "space_group": "P2_1/m", "property": "altermagnetism and spin splitting", "method": {"name": "r²SCAN", "program": "dft", "known_error": "Its classing of a given order agreed with a second analysis for all 137 antiferromagnets in our tests, so it is as sure as the calculated order and structure."}, "notes": ["These values belong to the calculated collinear order, which may well not be the real one, and another order would have others.", "The remaining notes are on the crystal's structure and ground state.", "r²SCAN puts the magnetic metals Cr, Fe and Co too low in energy beside many of their compounds, so one that has been made can seem unstable, most of all where that element is among its competing phases.", "r²SCAN can give a metal moments that are too large, or that the real one lacks, and can choose the wrong order."], "caution": "The crystal's structure or ground state is in some doubt; see the notes after the results.", "structure": {"cell": {"a": 7.961, "b": 3.754, "c": 8.366, "beta": 94.16}, "sites": [["Cr", "2e", 0.0484, 0.25, 0.3949], ["Fe", "2e", 0.1477, 0.25, 0.6938], ["Fe", "2e", 0.3456, 0.25, 0.2976], ["Fe", "2e", 0.5577, 0.25, 0.8926], ["Fe", "2e", 0.7536, 0.25, 0.5076], ["Fe", "2e", 0.8524, 0.25, 0.8057], ["Fe", "2e", 0.9499, 0.25, 0.102], ["Al", "2e", 0.2473, 0.25, -0.0006], ["Al", "2e", 0.4497, 0.25, 0.5988], ["Al", "2e", 0.6509, 0.25, 0.2015]], "relaxed_in": "r²SCAN", "starting_structure": "a calculated one from the Alexandria database"}, "values": {"is_altermagnet": false, "largest_spin_moment_within_a_sphere_μB": 2.87}, "ground_state": {"method": "r²SCAN", "program": "dft", "energy_above_hull_meV_per_atom": 142, "magnetic_order": "antiferromagnetic", "kind_of_order_is_decided_in_this_method": false}, "notes_on_the_results": {"notes": ["In the calculated order, spins are opposed in all of the Cr–Fe6 pairs at 2.52 Å and in all of the Cr–Fe1 pairs at 2.52 Å. An element's sites are numbered as they come in the structure. The real crystal's pattern can be another.", "It isn't an altermagnet, since a translation takes one spin's atoms to the other's, which makes the two spins' bands the same at every k-point. None of the orders that were searched is one.", "The remaining notes are on the crystal's structure and ground state.", "The magnetic order is undecided, since the lowest states are too close to rank with confidence.", "Against the structure on which the magnetic orders were first compared, the lowest one's relaxation strains the crystal by up to 1.9% and shifts atoms by up to 0.13 Å."]}}